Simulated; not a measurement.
{"material": "monolayer WSe₂ on MoSi₂(110)", "family": "contacts to monolayer semiconductors", "design": {"channel": "WSe2", "contact": "MoSi2", "face": null}, "system": "monolayer WSe₂ on MoSi₂(110)", "channel": "WSe₂", "contact": "MoSi₂", "contact_structure": "C11b", "contact_face": "(110)", "method": "One unstrained sheet on a slab of the contact, relaxed in r²SCAN+rVV10 by our DFT code, with 0.1 eV of Gaussian smearing, from a structure that the learned potential PET-MAD had chosen and relaxed. The free sheet's HSE06 band edges, with spin–orbit shifts from r²SCAN in VASP, are placed by the electrostatic potential at the sheet's innermost atoms. The values are the cells' weighted mean.", "check_against_measurements": {"summary": "Against published spectra of 18 monolayers on clean conductors (such as those of Bruix et al.), hole barriers were 0.20 eV off (root mean square, and 0.64 at worst), and the change from one channel to another 0.13 eV off, while three monolayer transistors' electron barriers (Xing et al. and Liu et al.) were 0.16 to 0.63 eV under the calculated ones. The change from one contact to another is much less sure: in those spectra it was 0.23 eV off, no better than predicting no change (0.20), and in devices, mostly of thicker flakes that were calculated as one sheet, it was 0.34 eV off against 0.42, a gain that rests on one laboratory's series, with only 5 of 14 large calculated changes measured at half their size or more. One more measured contact gave no result, as its relaxation didn't settle. A later comparison, with one spectrum each of MoSSe, WSSe, PtTe₂, phosphorene, arsenene and PbI₂ (such as that of Sakano et al.), was worse: their hole barriers were 0.38 eV off (0.73 for phosphorene), and a change of channel 0.41 eV, against 0.73 for predicting none. Beyond those, only the dichalcogenides of Mo and W, PtSe₂, InSe and GaSe were compared. The other properties, the metallic compounds and most of the other contacts weren't.", "properties": {"electron barrier": {"bar": "missed, with an error of 0.23 eV in a change of contact in spectra, against 0.20 for predicting no change, though it met the bar in devices and, over all the spectra, for a change of channel", "least_change_taken_as_resolved": "0.45 eV"}, "hole barrier": {"bar": "missed, with an error of 0.23 eV in a change of contact in spectra, against 0.20 for predicting no change, though it met the bar in devices and, over all the spectra, for a change of channel", "least_change_taken_as_resolved": "0.45 eV"}}, "failed": {"a barrier's change between two contacts, against spectra": "an error in a change of 0.23 eV, against a bar of 0.40 and 0.20 for predicting no change, though it beat that against devices"}}, "limits": "This is an ideal, clean and static contact to an undoped sheet, unlike a metal that is evaporated straight onto one. The free sheet's edges are moved rigidly, which leaves out the contact's screening of the gap and the mixing of their states. Barriers read from transistors can be far lower. Only pure Fe, Co and Ni have spin, and no charge density wave is looked for, though a contact's free top layer can relax into one. The sheet can shift one thin slab's work function by up to about 0.3 eV.", "caution": "Some of these results are doubtful; see the notes after them.", "definitions": "The electron barrier is the sheet's conduction edge less the Fermi level, and the hole barrier the Fermi level less its valence edge. The spacing is between the two facing planes of atoms. The work of separation parts the two without letting either relax.", "free_sheet": {"structure": "2H", "lattice_A": [3.299, 3.299], "ionisation_energy_eV": 5.229, "electron_affinity_eV": 3.48}, "values": {"electron_barrier_eV": 0.568, "hole_barrier_eV": 1.181, "work_function_of_slab_underside_eV": 4.157, "vacuum_level_change_on_adding_sheet_eV": -0.102, "rigid_work_of_separation_J_per_m2": 0.664, "spacing_between_outer_planes_A": 2.902}, "cells": [{"contact_thickness": "4 planes", "contact_strains": [-0.003, -0.0055], "area_A2": 122.51, "weight": 0.5, "values": {"electron_barrier_eV": 0.571, "hole_barrier_eV": 1.178, "work_function_of_slab_underside_eV": 4.177, "vacuum_level_change_on_adding_sheet_eV": -0.118, "rigid_work_of_separation_J_per_m2": 0.645, "spacing_between_outer_planes_A": 2.928}, "largest_force_eV_per_A": 0.015, "structure_from_learned_potential": {"cell_A": [[-3.299, 11.427, 0.0], [-8.247, -8.57, 0.0], [0.0, 0.0, 27.109]], "symbols": ["W", "Se", "Se", "W", "Se", "Se", "W", "Se", "Se", "W", "Se", "Se", "W", "Se", "Se", "W", "Se", "Se", "W", "Se", "Se", "W", "Se", "Se", "W", "Se", "Se", "W", "Se", "Se", "W", "Se", "Se", "W", "Se", "Se", "W", "Se", "Se", "Mo", "Mo", "Mo", "Mo", "Mo", "Mo", "Mo", "Si", "Si", "Si", "Si", "Si", "Si", "Si", "Si", "Si", "Si", "Si", "Si", "Si", "Si", "Mo", "Mo", "Mo", "Mo", "Mo", "Mo", "Mo", "Si", "Si", "Si", "Si", "Si", "Si", "Si", "Si", "Si", "Si", "Si", "Si", "Si", "Si", "Mo", "Mo", "Mo", "Mo", "Mo", "Mo", "Mo", "Si", "Si", "Si", "Si", "Si", "Si", "Si", "Si", "Si", "Si", "Si", "Si", "Si", "Si", "Mo", "Mo", "Mo", "Mo", "Mo", "Mo", "Mo", "Si", "Si", "Si", "Si", "Si", "Si", "Si", "Si", "Si", "Si", "Si", "Si", "Si", "Si"], "positions_A": [[-14.63, -3.535, 18.367], [-14.694, -1.629, 20.026], [-14.553, -1.633, 16.671], [-16.271, -0.671, 18.262], [-16.309, 1.172, 20.017], [-16.268, 1.308, 16.668], [-17.95, 2.16, 18.365], [-17.932, 4.045, 20.081], [-17.938, 4.08, 16.765], [-12.987, -0.69, 18.431], [-12.993, 1.219, 20.105], [-12.974, 1.208, 16.79], [-14.636, 2.166, 18.412], [-14.609, 4.08, 20.072], [-14.642, 4.056, 16.757], [-16.283, 5.022, 18.418], [-16.298, 6.939, 20.076], [-16.27, 6.924, 16.762], [-11.332, 2.168, 18.432], [-11.29, 4.118, 20.021], [-11.361, 3.989, 16.661], [-12.972, 5.012, 18.355], [-12.936, 6.923, 20.007], [-13.077, 6.893, 16.654], [-14.633, 7.878, 18.409], [-14.635, 9.771, 20.104], [-14.629, 9.795, 16.789], [-8.032, 2.167, 18.419], [-8.058, 4.114, 20.021], [-7.958, 4.006, 16.666], [-9.672, 5.001, 18.258], [-9.689, 6.926, 19.884], [-9.684, 6.929, 16.53], [-11.361, 7.883, 18.253], [-11.319, 9.719, 20.024], [-11.391, 9.855, 16.658], [-12.984, 10.734, 18.432], [-12.975, 12.645, 20.109], [-12.989, 12.639, 16.798], [0.005, 0.031, 13.708], [-2.56, 3.685, 13.713], [-4.483, -0.441, 13.709], [-6.365, -4.492, 13.796], [-5.21, 7.329, 13.702], [-7.093, 3.28, 13.714], [-8.924, -0.834, 13.714], [-9.423, 4.366, 13.704], [-8.703, -3.383, 13.708], [-2.349, 1.105, 13.753], [-4.218, -2.994, 13.714], [-3.047, 8.856, 13.761], [-4.923, 4.764, 13.756], [-6.816, 0.694, 13.743], [-7.32, 5.836, 13.723], [-6.595, -1.92, 13.718], [-8.5, -5.982, 13.724], [-2.127, -1.513, 13.755], [-9.206, 1.758, 13.742], [-2.849, 6.26, 13.757], [-4.725, 2.167, 13.75], [-10.25, 1.02, 11.504], [-1.296, 1.836, 11.504], [-3.181, -2.245, 11.504], [-8.365, 5.102, 11.504], [-3.888, 5.51, 11.504], [-5.773, 1.428, 11.504], [-7.658, -2.653, 11.504], [-8.117, 2.525, 11.527], [-7.41, -5.229, 11.527], [-1.048, -0.74, 11.527], [-6.232, 6.606, 11.527], [-10.002, -1.556, 11.527], [-3.64, 2.933, 11.527], [-5.525, -1.148, 11.527], [-6.021, 4.005, 11.527], [-5.314, -3.75, 11.527], [-10.498, 3.596, 11.527], [-4.136, 8.086, 11.527], [-7.906, -0.077, 11.527], [-1.544, 4.413, 11.527], [-3.429, 0.332, 11.527], [-8.954, -0.816, 9.268], [0.0, 0.0, 9.268], [-5.184, 7.346, 9.268], [-7.069, 3.265, 9.268], [-2.592, 3.673, 9.268], [-4.477, -0.408, 9.268], [-6.362, -4.489, 9.268], [-6.821, 0.689, 9.235], [-9.413, 4.362, 9.235], [-3.051, 8.851, 9.235], [-4.936, 4.77, 9.235], [-8.706, -3.392, 9.235], [-2.344, 1.097, 9.235], [-4.229, -2.984, 9.235], [-4.725, 2.168, 9.235], [-7.316, 5.841, 9.235], [-9.202, 1.76, 9.235], [-2.84, 6.249, 9.235], [-6.61, -1.913, 9.235], [-8.495, -5.994, 9.235], [-2.133, -1.505, 9.235], [-7.658, -2.653, 7.077], [-10.25, 1.02, 7.077], [-3.888, 5.51, 7.077], [-5.773, 1.428, 7.077], [-1.296, 1.836, 7.077], [-3.181, -2.245, 7.077], [-8.365, 5.102, 7.077], [-5.525, -1.148, 7.0], [-8.117, 2.525, 7.0], [-10.002, -1.556, 7.0], [-3.64, 2.933, 7.0], [-7.41, -5.229, 7.0], [-1.048, -0.74, 7.0], [-6.232, 6.606, 7.0], [-3.429, 0.332, 7.0], [-6.021, 4.005, 7.0], [-7.906, -0.077, 7.0], [-1.544, 4.413, 7.0], [-5.314, -3.75, 7.0], [-10.498, 3.596, 7.0], [-4.136, 8.086, 7.0]]}, "structure_after_dft": {"cell_A": [[-3.299, 11.427, 0.0], [-8.247, -8.57, 0.0], [0.0, 0.0, 27.109]], "symbols": ["W", "Se", "Se", "W", "Se", "Se", "W", "Se", "Se", "W", "Se", "Se", "W", "Se", "Se", "W", "Se", "Se", "W", "Se", "Se", "W", "Se", "Se", "W", "Se", "Se", "W", "Se", "Se", "W", "Se", "Se", "W", "Se", "Se", "W", "Se", "Se", "Mo", "Mo", "Mo", "Mo", "Mo", "Mo", "Mo", "Si", "Si", "Si", "Si", "Si", "Si", "Si", "Si", "Si", "Si", "Si", "Si", "Si", "Si", "Mo", "Mo", "Mo", "Mo", "Mo", "Mo", "Mo", "Si", "Si", "Si", "Si", "Si", "Si", "Si", "Si", "Si", "Si", "Si", "Si", "Si", "Si", "Mo", "Mo", "Mo", "Mo", "Mo", "Mo", "Mo", "Si", "Si", "Si", "Si", "Si", "Si", "Si", "Si", "Si", "Si", "Si", "Si", "Si", "Si", "Mo", "Mo", "Mo", "Mo", "Mo", "Mo", "Mo", "Si", "Si", "Si", "Si", "Si", "Si", "Si", "Si", "Si", "Si", "Si", "Si", "Si", "Si"], "positions_A": [[-14.621, -3.526, 18.343], [-14.692, -1.609, 19.981], [-14.513, -1.614, 16.63], [-16.256, -0.65, 18.206], [-16.291, 1.177, 19.978], [-16.258, 1.353, 16.627], [-17.944, 2.172, 18.359], [-17.906, 4.047, 20.079], [-17.951, 4.089, 16.769], [-12.968, -0.678, 18.417], [-12.99, 1.227, 20.097], [-12.954, 1.222, 16.771], [-14.618, 2.182, 18.394], [-14.586, 4.099, 20.042], [-14.633, 4.059, 16.721], [-16.273, 5.027, 18.402], [-16.294, 6.95, 20.05], [-16.27, 6.934, 16.732], [-11.32, 2.169, 18.442], [-11.275, 4.142, 19.98], [-11.345, 3.952, 16.625], [-12.958, 5.019, 18.316], [-12.926, 6.933, 19.956], [-13.09, 6.909, 16.606], [-14.635, 7.892, 18.385], [-14.636, 9.772, 20.098], [-14.608, 9.822, 16.773], [-8.02, 2.169, 18.442], [-8.052, 4.14, 19.992], [-7.93, 3.978, 16.636], [-9.655, 5.003, 18.21], [-9.675, 6.94, 19.821], [-9.674, 6.94, 16.491], [-11.357, 7.897, 18.206], [-11.308, 9.712, 20.0], [-11.415, 9.898, 16.638], [-12.977, 10.754, 18.454], [-12.968, 12.658, 20.132], [-12.973, 12.648, 16.814], [0.008, 0.053, 13.741], [-2.557, 3.681, 13.721], [-4.488, -0.455, 13.745], [-6.36, -4.489, 13.777], [-5.223, 7.335, 13.722], [-7.108, 3.297, 13.753], [-8.912, -0.855, 13.751], [-9.425, 4.374, 13.701], [-8.702, -3.394, 13.719], [-2.343, 1.118, 13.783], [-4.224, -2.999, 13.707], [-3.024, 8.876, 13.808], [-4.904, 4.752, 13.788], [-6.814, 0.706, 13.78], [-7.321, 5.841, 13.719], [-6.597, -1.928, 13.704], [-8.502, -5.975, 13.711], [-2.134, -1.532, 13.786], [-9.212, 1.74, 13.775], [-2.877, 6.26, 13.786], [-4.746, 2.151, 13.797], [-10.25, 1.02, 11.517], [-1.296, 1.836, 11.517], [-3.181, -2.245, 11.517], [-8.365, 5.102, 11.517], [-3.888, 5.51, 11.517], [-5.773, 1.428, 11.517], [-7.658, -2.653, 11.517], [-8.117, 2.525, 11.541], [-7.41, -5.229, 11.541], [-1.048, -0.74, 11.541], [-6.232, 6.606, 11.541], [-10.002, -1.556, 11.541], [-3.64, 2.933, 11.541], [-5.525, -1.148, 11.541], [-6.021, 4.005, 11.541], [-5.314, -3.75, 11.541], [-10.498, 3.596, 11.541], [-4.136, 8.086, 11.541], [-7.906, -0.077, 11.541], [-1.544, 4.413, 11.541], [-3.429, 0.332, 11.541], [-8.954, -0.816, 9.281], [0.0, 0.0, 9.281], [-5.184, 7.346, 9.281], [-7.069, 3.265, 9.281], [-2.592, 3.673, 9.281], [-4.477, -0.408, 9.281], [-6.362, -4.489, 9.281], [-6.821, 0.689, 9.242], [-9.413, 4.362, 9.242], [-3.051, 8.851, 9.242], [-4.936, 4.77, 9.242], [-8.706, -3.392, 9.242], [-2.344, 1.097, 9.242], [-4.229, -2.984, 9.242], [-4.725, 2.168, 9.242], [-7.316, 5.841, 9.242], [-9.202, 1.76, 9.242], [-2.84, 6.249, 9.242], [-6.61, -1.913, 9.242], [-8.495, -5.994, 9.242], [-2.133, -1.505, 9.242], [-7.658, -2.653, 7.081], [-10.25, 1.02, 7.081], [-3.888, 5.51, 7.081], [-5.773, 1.428, 7.081], [-1.296, 1.836, 7.081], [-3.181, -2.245, 7.081], [-8.365, 5.102, 7.081], [-5.525, -1.148, 7.014], [-8.117, 2.525, 7.014], [-10.002, -1.556, 7.014], [-3.64, 2.933, 7.014], [-7.41, -5.229, 7.014], [-1.048, -0.74, 7.014], [-6.232, 6.606, 7.014], [-3.429, 0.332, 7.014], [-6.021, 4.005, 7.014], [-7.906, -0.077, 7.014], [-1.544, 4.413, 7.014], [-5.314, -3.75, 7.014], [-10.498, 3.596, 7.014], [-4.136, 8.086, 7.014]]}}, {"contact_thickness": "5 planes", "contact_strains": [-0.003, -0.0055], "area_A2": 122.51, "weight": 0.5, "values": {"electron_barrier_eV": 0.565, "hole_barrier_eV": 1.184, "work_function_of_slab_underside_eV": 4.137, "vacuum_level_change_on_adding_sheet_eV": -0.087, "rigid_work_of_separation_J_per_m2": 0.684, "spacing_between_outer_planes_A": 2.875}, "largest_force_eV_per_A": 0.025, "structure_from_learned_potential": {"cell_A": [[-3.299, 11.427, 0.0], [-8.247, -8.57, 0.0], [0.0, 0.0, 29.396]], "symbols": ["W", "Se", "Se", "W", "Se", "Se", "W", "Se", "Se", "W", "Se", "Se", "W", "Se", "Se", "W", "Se", "Se", "W", "Se", "Se", "W", "Se", "Se", "W", "Se", "Se", "W", "Se", "Se", "W", "Se", "Se", "W", "Se", "Se", "W", "Se", "Se", "Mo", "Mo", "Mo", "Mo", "Mo", "Mo", "Mo", "Si", "Si", "Si", "Si", "Si", "Si", "Si", "Si", "Si", "Si", "Si", "Si", "Si", "Si", "Mo", "Mo", "Mo", "Mo", "Mo", "Mo", "Mo", "Si", "Si", "Si", "Si", "Si", "Si", "Si", "Si", "Si", "Si", "Si", "Si", "Si", "Si", "Mo", "Mo", "Mo", "Mo", "Mo", "Mo", "Mo", "Si", "Si", "Si", "Si", "Si", "Si", "Si", "Si", "Si", "Si", "Si", "Si", "Si", "Si", "Mo", "Mo", "Mo", "Mo", "Mo", "Mo", "Mo", "Si", "Si", "Si", "Si", "Si", "Si", "Si", "Si", "Si", "Si", "Si", "Si", "Si", "Si", "Mo", "Mo", "Mo", "Mo", "Mo", "Mo", "Mo", "Si", "Si", "Si", "Si", "Si", "Si", "Si", "Si", "Si", "Si", "Si", "Si", "Si", "Si"], "positions_A": [[-16.518, -7.615, 20.655], [-16.581, -5.708, 22.314], [-16.443, -5.713, 18.961], [-18.162, -4.752, 20.551], [-18.197, -2.906, 22.304], [-18.158, -2.773, 18.958], [-19.838, -1.918, 20.652], [-19.82, -0.034, 22.368], [-19.827, 0.001, 19.052], [-14.875, -4.768, 20.717], [-14.881, -2.86, 22.391], [-14.863, -2.87, 19.075], [-16.524, -1.912, 20.698], [-16.497, 0.001, 22.358], [-16.531, -0.023, 19.043], [-18.172, 0.943, 20.704], [-18.185, 2.859, 22.363], [-18.159, 2.845, 19.048], [-13.221, -1.91, 20.717], [-13.179, 0.039, 22.308], [-13.248, -0.088, 18.95], [-14.861, 0.934, 20.642], [-14.824, 2.844, 22.294], [-14.963, 2.815, 18.942], [-16.522, 3.799, 20.695], [-16.523, 5.692, 22.39], [-16.517, 5.716, 19.074], [-9.92, -1.912, 20.706], [-9.946, 0.035, 22.309], [-9.848, -0.072, 18.957], [-11.561, 0.925, 20.546], [-11.578, 2.848, 22.176], [-11.571, 2.85, 18.815], [-13.247, 3.803, 20.54], [-13.208, 5.641, 22.311], [-13.278, 5.775, 18.947], [-14.873, 6.655, 20.718], [-14.864, 8.566, 22.396], [-14.877, 8.561, 19.084], [-0.002, -0.003, 16.067], [-2.563, 3.656, 15.985], [-4.446, -0.397, 15.983], [-6.368, -4.52, 15.979], [-5.178, 7.375, 15.979], [-7.094, 3.249, 15.973], [-8.977, -0.802, 15.983], [-9.401, 4.353, 15.997], [-8.7, -3.387, 16.026], [-2.341, 1.107, 15.991], [-4.233, -2.976, 16.035], [-3.06, 8.854, 15.987], [-4.931, 4.775, 16.044], [-6.806, 0.684, 16.04], [-7.312, 5.833, 16.038], [-6.61, -1.914, 16.033], [-8.48, -6.0, 16.001], [-2.139, -1.494, 16.007], [-9.204, 1.755, 16.006], [-2.844, 6.247, 16.025], [-4.734, 2.178, 16.04], [-10.25, 1.02, 13.774], [-1.296, 1.836, 13.774], [-3.181, -2.245, 13.774], [-8.365, 5.102, 13.774], [-3.888, 5.51, 13.774], [-5.773, 1.428, 13.774], [-7.658, -2.653, 13.774], [-8.117, 2.525, 13.802], [-7.41, -5.229, 13.802], [-1.048, -0.74, 13.802], [-6.232, 6.606, 13.802], [-10.002, -1.556, 13.802], [-3.64, 2.933, 13.802], [-5.525, -1.148, 13.802], [-6.021, 4.005, 13.802], [-5.314, -3.75, 13.802], [-10.498, 3.596, 13.802], [-4.136, 8.086, 13.802], [-7.906, -0.077, 13.802], [-1.544, 4.413, 13.802], [-3.429, 0.332, 13.802], [-8.954, -0.816, 11.528], [0.0, 0.0, 11.528], [-5.184, 7.346, 11.528], [-7.069, 3.265, 11.528], [-2.592, 3.673, 11.528], [-4.477, -0.408, 11.528], [-6.362, -4.489, 11.528], [-6.821, 0.689, 11.519], [-9.413, 4.362, 11.519], [-3.051, 8.851, 11.519], [-4.936, 4.77, 11.519], [-8.706, -3.392, 11.519], [-2.344, 1.097, 11.519], [-4.229, -2.984, 11.519], [-4.725, 2.168, 11.519], [-7.316, 5.841, 11.519], [-9.202, 1.76, 11.519], [-2.84, 6.249, 11.519], [-6.61, -1.913, 11.519], [-8.495, -5.994, 11.519], [-2.133, -1.505, 11.519], [-7.658, -2.653, 9.28], [-10.25, 1.02, 9.28], [-3.888, 5.51, 9.28], [-5.773, 1.428, 9.28], [-1.296, 1.836, 9.28], [-3.181, -2.245, 9.28], [-8.365, 5.102, 9.28], [-5.525, -1.148, 9.246], [-8.117, 2.525, 9.246], [-10.002, -1.556, 9.246], [-3.64, 2.933, 9.246], [-7.41, -5.229, 9.246], [-1.048, -0.74, 9.246], [-6.232, 6.606, 9.246], [-3.429, 0.332, 9.246], [-6.021, 4.005, 9.246], [-7.906, -0.077, 9.246], [-1.544, 4.413, 9.246], [-5.314, -3.75, 9.246], [-10.498, 3.596, 9.246], [-4.136, 8.086, 9.246], [-6.362, -4.489, 7.087], [-8.954, -0.816, 7.087], [-2.592, 3.673, 7.087], [-4.477, -0.408, 7.087], [0.0, 0.0, 7.087], [-5.184, 7.346, 7.087], [-7.069, 3.265, 7.087], [-4.229, -2.984, 7.0], [-6.821, 0.689, 7.0], [-8.706, -3.392, 7.0], [-2.344, 1.097, 7.0], [-9.413, 4.362, 7.0], [-3.051, 8.851, 7.0], [-4.936, 4.77, 7.0], [-2.133, -1.505, 7.0], [-4.725, 2.168, 7.0], [-6.61, -1.913, 7.0], [-8.495, -5.994, 7.0], [-7.316, 5.841, 7.0], [-9.202, 1.76, 7.0], [-2.84, 6.249, 7.0]]}, "structure_after_dft": {"cell_A": [[-3.299, 11.427, 0.0], [-8.247, -8.57, 0.0], [0.0, 0.0, 29.396]], "symbols": ["W", "Se", "Se", "W", "Se", "Se", "W", "Se", "Se", "W", "Se", "Se", "W", "Se", "Se", "W", "Se", "Se", "W", "Se", "Se", "W", "Se", "Se", "W", "Se", "Se", "W", "Se", "Se", "W", "Se", "Se", "W", "Se", "Se", "W", "Se", "Se", "Mo", "Mo", "Mo", "Mo", "Mo", "Mo", "Mo", "Si", "Si", "Si", "Si", "Si", "Si", "Si", "Si", "Si", "Si", "Si", "Si", "Si", "Si", "Mo", "Mo", "Mo", "Mo", "Mo", "Mo", "Mo", "Si", "Si", "Si", "Si", "Si", "Si", "Si", "Si", "Si", "Si", "Si", "Si", "Si", "Si", "Mo", "Mo", "Mo", "Mo", "Mo", "Mo", "Mo", "Si", "Si", "Si", "Si", "Si", "Si", "Si", "Si", "Si", "Si", "Si", "Si", "Si", "Si", "Mo", "Mo", "Mo", "Mo", "Mo", "Mo", "Mo", "Si", "Si", "Si", "Si", "Si", "Si", "Si", "Si", "Si", "Si", "Si", "Si", "Si", "Si", "Mo", "Mo", "Mo", "Mo", "Mo", "Mo", "Mo", "Si", "Si", "Si", "Si", "Si", "Si", "Si", "Si", "Si", "Si", "Si", "Si", "Si", "Si"], "positions_A": [[-16.505, -7.594, 20.578], [-16.581, -5.68, 22.217], [-16.379, -5.679, 18.861], [-18.132, -4.717, 20.431], [-18.177, -2.899, 22.211], [-18.136, -2.706, 18.856], [-19.83, -1.906, 20.592], [-19.787, -0.032, 22.315], [-19.837, 0.014, 19.008], [-14.849, -4.752, 20.664], [-14.874, -2.846, 22.344], [-14.835, -2.853, 19.019], [-16.501, -1.891, 20.636], [-16.468, 0.028, 22.282], [-16.511, -0.017, 18.963], [-18.156, 0.954, 20.64], [-18.182, 2.877, 22.288], [-18.153, 2.866, 18.975], [-13.202, -1.903, 20.69], [-13.152, 0.071, 22.22], [-13.232, -0.138, 18.859], [-14.836, 0.943, 20.557], [-14.806, 2.859, 22.193], [-14.986, 2.828, 18.842], [-16.519, 3.819, 20.629], [-16.517, 5.698, 22.345], [-16.487, 5.751, 19.02], [-9.901, -1.906, 20.682], [-9.934, 0.067, 22.225], [-9.804, -0.104, 18.864], [-11.535, 0.92, 20.437], [-11.557, 2.866, 22.04], [-11.557, 2.864, 18.724], [-13.247, 3.825, 20.434], [-13.188, 5.632, 22.236], [-13.311, 5.831, 18.866], [-14.858, 6.681, 20.701], [-14.847, 8.586, 22.378], [-14.86, 8.574, 19.061], [0.002, 0.001, 16.057], [-2.544, 3.629, 16.039], [-4.436, -0.399, 16.008], [-6.376, -4.543, 16.036], [-5.173, 7.407, 16.029], [-7.117, 3.25, 16.012], [-8.997, -0.779, 16.042], [-9.413, 4.346, 15.988], [-8.701, -3.374, 16.078], [-2.343, 1.095, 16.0], [-4.229, -2.966, 16.082], [-3.065, 8.863, 15.984], [-4.908, 4.795, 16.111], [-6.787, 0.665, 16.083], [-7.314, 5.814, 16.086], [-6.63, -1.93, 16.092], [-8.482, -6.008, 15.987], [-2.137, -1.483, 15.994], [-9.204, 1.761, 16.0], [-2.85, 6.227, 16.073], [-4.766, 2.184, 16.083], [-10.25, 1.02, 13.803], [-1.296, 1.836, 13.803], [-3.181, -2.245, 13.803], [-8.365, 5.102, 13.803], [-3.888, 5.51, 13.803], [-5.773, 1.428, 13.803], [-7.658, -2.653, 13.803], [-8.117, 2.525, 13.826], [-7.41, -5.229, 13.826], [-1.048, -0.74, 13.826], [-6.232, 6.606, 13.826], [-10.002, -1.556, 13.826], [-3.64, 2.933, 13.826], [-5.525, -1.148, 13.826], [-6.021, 4.005, 13.826], [-5.314, -3.75, 13.826], [-10.498, 3.596, 13.826], [-4.136, 8.086, 13.826], [-7.906, -0.077, 13.826], [-1.544, 4.413, 13.826], [-3.429, 0.332, 13.826], [-8.954, -0.816, 11.557], [0.0, 0.0, 11.557], [-5.184, 7.346, 11.557], [-7.069, 3.265, 11.557], [-2.592, 3.673, 11.557], [-4.477, -0.408, 11.557], [-6.362, -4.489, 11.557], [-6.821, 0.689, 11.547], [-9.413, 4.362, 11.547], [-3.051, 8.851, 11.547], [-4.936, 4.77, 11.547], [-8.706, -3.392, 11.547], [-2.344, 1.097, 11.547], [-4.229, -2.984, 11.547], [-4.725, 2.168, 11.547], [-7.316, 5.841, 11.547], [-9.202, 1.76, 11.547], [-2.84, 6.249, 11.547], [-6.61, -1.913, 11.547], [-8.495, -5.994, 11.547], [-2.133, -1.505, 11.547], [-7.658, -2.653, 9.306], [-10.25, 1.02, 9.306], [-3.888, 5.51, 9.306], [-5.773, 1.428, 9.306], [-1.296, 1.836, 9.306], [-3.181, -2.245, 9.306], [-8.365, 5.102, 9.306], [-5.525, -1.148, 9.271], [-8.117, 2.525, 9.271], [-10.002, -1.556, 9.271], [-3.64, 2.933, 9.271], [-7.41, -5.229, 9.271], [-1.048, -0.74, 9.271], [-6.232, 6.606, 9.271], [-3.429, 0.332, 9.271], [-6.021, 4.005, 9.271], [-7.906, -0.077, 9.271], [-1.544, 4.413, 9.271], [-5.314, -3.75, 9.271], [-10.498, 3.596, 9.271], [-4.136, 8.086, 9.271], [-6.362, -4.489, 7.111], [-8.954, -0.816, 7.111], [-2.592, 3.673, 7.111], [-4.477, -0.408, 7.111], [0.0, 0.0, 7.111], [-5.184, 7.346, 7.111], [-7.069, 3.265, 7.111], [-4.229, -2.984, 7.037], [-6.821, 0.689, 7.037], [-8.706, -3.392, 7.037], [-2.344, 1.097, 7.037], [-9.413, 4.362, 7.037], [-3.051, 8.851, 7.037], [-4.936, 4.77, 7.037], [-2.133, -1.505, 7.037], [-4.725, 2.168, 7.037], [-6.61, -1.913, 7.037], [-8.495, -5.994, 7.037], [-7.316, 5.841, 7.037], [-9.202, 1.76, 7.037], [-2.84, 6.249, 7.037]]}}], "notes_on_the_results": {"notes": ["some of the sheet's atoms lie about a bond's length from the contact's, so mixed states may lie in its gap"]}, "run_times": ["starting structure from the learned potential PET-MAD, 2 runs (123 to 144 atoms): 96 to 143 s each on 16 vCPUs (AMD EPYC).", "r²SCAN+rVV10 relaxation in our DFT code, 2 runs (123 to 144 atoms): 387 to 868 s each on 60 vCPUs (AMD EPYC, Intel Xeon).", "r²SCAN+rVV10 single point in our DFT code, 2 runs (123 to 144 atoms): 198 to 336 s each on 60 vCPUs (AMD EPYC, Intel Xeon).", "r²SCAN+rVV10 single points on the whole and its two parts in our DFT code, 2 runs (123 to 144 atoms): 161 to 360 s each on 60 vCPUs (AMD EPYC, Intel Xeon)."]}